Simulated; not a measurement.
{"formula": "V3MoO6", "space_group": "R3", "property": "refractive index and optical absorption", "method": {"name": "r²SCAN+U by independent particles, moved to HSE06's gap, without excitons, local fields, phonons or spin–orbit coupling", "program": "our DFT code", "known_error": "We have no test on magnets, and in our tests on 54 other crystals with direct gaps over 1.2 eV, it missed the refractive index measured below the gap by 3% on average."}, "notes": ["The onsets share the error of HSE06's gap. In our tests on 44 magnetic insulators of 3d metals, HSE06 missed the measured gap, mostly an edge of absorption, by 0.7 eV on average, and was usually too wide.", "The remaining notes are on the crystal's structure and ground state.", "The gap in r²SCAN+U may be too narrow, but a U on Mo or W can also open a gap in a crystal that is really a metal.", "r²SCAN+U can choose the wrong magnetic order, or give one to a crystal that really has none.", "In r²SCAN+U, our DFT code puts Mo₂O₃, of which our lists have no measured sample, 0.2 eV per Mo below a mixture of Mo and MoO₂, while VASP, whose U acts on differently defined d orbitals, puts it 0.1 above. So the energy of a reaction in which trivalent Mo changes its valence is unsure by a few tenths of an eV per Mo, which can bear on the energy above the hull."], "caution": "Some of these results are doubtful; see the notes after them.", "values": {"refractive_index_at_long_wavelengths": 2.44, "electronic_permittivity": 5.93, "refractive_index_at_589_nm": 2.72, "refractive_index_at_589_nm_by_polarisation": {"across c": 2.71, "along c": 2.73}, "birefringence_at_long_wavelengths": 0.026, "birefringence_at_589_nm": 0.021, "abbe_number": null, "onset_of_direct_absorption_at_1_per_μm_eV": 2.14, "onset_above_band_gap_eV": 0.21, "onset_of_direct_absorption_at_10_per_μm_eV": 2.46, "direct_absorption_at_589_nm_per_μm": 0.9, "efficiency_of_an_ideal_solar_cell_0.5_μm_thick_by_direct_absorption_percent": 17.9}, "structure": {"cell": {"a": 5.098, "c": 14.123}, "sites": [["V", "3a", 0, 0, 0], ["V", "3a", 0, 0, 0.1992], ["V", "3a", 0, 0, 0.5005], ["Mo", "3a", 0, 0, 0.6973], ["O", "9b", 0.0048, 0.687, 0.5975], ["O", "9b", 0.0143, 0.3066, 0.1011]], "relaxed_in": "r²SCAN+U (U = 1 eV on V and 2.7 eV on Mo)", "starting_structure": "a calculated one from the Materials Project"}, "ground_state": {"method": "r²SCAN+U", "program": "our DFT code", "energy_above_hull_meV_per_atom": 13, "magnetic_order": "antiferromagnetic"}, "notes_on_the_results": {"notes": ["Every transition is moved up by 1.12 eV, which makes the least direct gap 1.96 eV, as in HSE06. The band gap in HSE06 is 1.93 eV, and without phonons nothing is absorbed between the two.", "The transition across r²SCAN+U's least direct gap is forbidden or nearly so: its Kane energy 2|p|²/m is under 0.01 eV. The first transition at that point whose mean Kane energy is 1 eV or more lies 2.75 eV higher.", "Some polarisation reaches 1 per μm at 2.07 eV, and at 2.34 eV all of them do, a spread of 0.27 eV. By axis, it is first reached at 2.07 eV across c and 2.34 eV along c.", "Up to 9 eV, the mean ε₂, smoothed, has peaks of 3.6 at 2.9 eV, 3.9 at 3.5 eV, 4.5 at 5.7 eV and 6.3 at 8.1 eV.", "Light of 589 nm lies above the direct gap, so the index there is the real part of a complex one, which we haven't tested and which can change fast with the wavelength. The mean index rises by 0.0341 from 656 to 486 nm, for an Abbe number of 50.4, which doesn't count, since the crystal absorbs at or near those wavelengths.", "Sunlight (AM1.5G) offers 16.3 mA/cm² above the band gap of 1.93 eV, of which a film 500 nm thick on a mirror, with no reflection at its front, absorbs 12.0. With only the radiative loss of a perfect absorber with that gap, a film's efficiency would be 17.9%. That is as uncertain as the absorption near the edge.", "The shift exceeds the gap that it corrects, so the strength of the absorption near the edge is uncertain. Where that absorption is strong, the index is uncertain too, even at long wavelengths. In a magnet one shift for all transitions is crude, and those within an ion's own shell, which colour many such crystals, are missing.", "HSE06 can hold up moments and open a false gap in a compound of a 4d or 5d metal that is really a metal, as many ruthenates and molybdates are."]}, "run_times": {"this_property": ["Our DFT code, HSE06 single point with band energies (20 atoms, 32 k-points, bands at 3 k-points, spin-polarised): 1.7 min on 16 vCPUs (AMD EPYC).", "Our DFT code, r²SCAN+U single point with independent-particle optics, 2 runs (20 atoms, 256 k-points, spin-polarised): 23 s (1 k-point for the optics, 65 empty bands) and 18 min (91 empty bands) on 16 vCPUs (AMD EPYC).", "Together these used 5.2 vCPU-hours."]}}